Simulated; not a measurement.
{"material": "amorphous SiO₂/largely crystalline HfO₂ with an oxide layer of 50% Sn and 50% W, at 10.9×10¹⁴ cations/cm²", "family": "thinner and thicker dipole layers between amorphous silica and largely crystalline hafnia", "design": {"dopant": "W", "codopant": "Sn", "share": 50, "cations": 12}, "added_cations_1e14_per_cm2": {"Sn": 5.44, "W": 5.44}, "method": "Learned potentials made this structure. NEP89 quenched the two films, and PET-MAD relaxed them, and then, with every mass set to 25 u, melted the middle of the stack at 5000 K, held it at 3200 K for 4.5 ps, cooled it to 1400 K in 9 ps and then to 100 K, and relaxed it. r²SCAN at 500 eV (PAW, Γ point, dipole correction) then relaxed it for up to 12 steps, towards 0.12 eV/Å. Atoms tagged 0 stayed where the potentials put them, and those tagged 2 moved as one body. The undoped stacks' and crystalline oxides' values were calculated beforehand in the DFT code, with the same PAW files. A threshold shift is the vacuum step of a blank, which is the same stack with a layer of HfO₂, less this stack's. The blank's layer has as many cations as this one. What HSE06 adds to the blank is taken from a blank with eight. No cell was tested for whether bonds still join the silica to the hafnia.", "check_against_measurements": "At this dose the method failed its check. With La, Al and Y, mean shifts from the blank were 0.37 V off, where predicting no shift gives 0.29, though the three came out in the measured order. From the stack with no layer, which wasn't the check's zero, they were 0.20 V off. The measured values were interpolated or scaled from other doses, and the other elements and quantities are unchecked at this one. No measured shift was compared for Sn. No measured shift was compared for W.", "limits": "There is no silicon channel, gate metal or fixed charge, and the layer was put at the interface by hand. The potentials have no explicit long-range electrostatics. PET-MAD's energies favour large dipoles more than r²SCAN's do, so it probably exaggerates differences between layers. The slab's free faces can set its gap. The melt's height is fixed by an assumed volume for each oxide, which the added thickness mostly repeats.", "note": "This is one small glass. Its step scatters from glass to glass by 0.6 to 1.2 V, depending on the layer, so only the mean of many is a prediction. A state's shares are as the DFT code divides it among the atoms, and another division would give other shares.", "zero_of_the_shifts": "The blank only adds HfO₂ to HfO₂, which should shift nothing, yet its vacuum step lies 0.41 ± 0.05 V from that of the stack with no layer, for an unknown cause. So the zero of these shifts is unsure by about that much, and those from the blank were mostly more negative than the measured ones.", "threshold_shift_of_all_cells_V": {"mean": -0.424, "standard_error": 0.084, "cells": 115, "mean_from_the_stack_with_no_layer": -0.031}, "r2SCAN": {"vacuum_step_hafnia_less_silica_eV": -2.835, "slab_gap_eV": 2.441, "highest_filled_state_shares": {"O": 0.95, "Si": 0.02, "Hf": 0.0, "Sn": 0.02, "W": 0.0}, "lowest_empty_state_shares": {"O": 0.41, "Si": 0.0, "Hf": 0.05, "Sn": 0.02, "W": 0.51}, "threshold_shift_V": 1.079, "largest_force_left_eV_per_angstrom": 0.082, "dopants": {"Sn": {"effective_coordination_number": 4.77, "oxygen_bond_angstrom": 2.016, "share_of_its_oxygens_on_Si": 0.38, "share_of_its_oxygens_on_Hf": 0.42}, "W": {"effective_coordination_number": 4.4, "oxygen_bond_angstrom": 1.824, "share_of_its_oxygens_on_Si": 0.04, "share_of_its_oxygens_on_Hf": 0.63}}, "Si_O_Si_bridges": 43, "oxygens_on_one_Si": 10, "O_O_bonds": 0}, "structure_from_the_learned_potentials": {"cell_angstrom": [10.5, 10.5, 32.0], "elements": "O O O O O O O O O Si O O Si Si O Si Si Si O O O O O O O Si O O O O O Si O O O O O O O O O O Si Si Si O Si O O O Si O O O Si Si O O Si Si Si O Si O Si Si O O Si O Si Si O Hf O O Hf Hf Hf O O Hf Hf O O O O Hf O O O O Hf Hf Hf Hf Hf O O O O Hf Hf O O O Hf O Hf O O O Hf Hf O O Hf O O Hf O Hf O O O Hf Hf O O O O O O Hf O O O O O O O O O O O O O O O Sn O O O W O O O W O O O Sn O O O O O O O O Sn O O Sn Sn O O W W O O W O O W Sn", "tags": "011011101101010001010010001001110010000111001101111111010001000001001111211122121221111211221111112221122222122211212222221212211111221222121111111111111111111111111111111111111111111111", "positions_angstrom": [[2.528, 2.356, 7.967], [2.246, 7.958, 11.148], [9.645, 0.243, 10.94], [9.384, 2.866, 5.694], [5.255, 1.76, 10.874], [6.423, 8.229, 10.551], [6.56, 7.968, 15.637], [5.701, 1.542, 8.352], [8.091, 9.276, 12.308], [2.437, 8.634, 9.691], [9.777, 0.232, 5.964], [5.625, 0.022, 16.032], [1.121, 2.605, 8.741], [8.693, 0.276, 12.271], [4.651, 5.591, 5.424], [5.046, 5.304, 8.578], [5.757, 1.38, 6.739], [10.256, 9.646, 9.875], [10.267, 6.33, 7.779], [3.985, 2.385, 17.778], [6.161, 8.542, 8.081], [0.676, 4.146, 8.584], [7.429, 5.572, 14.543], [8.3, 8.687, 6.412], [2.06, 7.514, 8.565], [2.782, 2.344, 6.348], [5.518, 9.873, 12.256], [6.246, 7.569, 5.639], [6.214, 5.723, 7.546], [10.216, 8.167, 10.606], [1.363, 9.868, 9.556], [0.785, 7.387, 11.608], [2.756, 3.814, 5.66], [6.211, 10.37, 6.265], [7.574, 2.811, 10.045], [10.495, 1.789, 7.899], [9.468, 9.701, 8.418], [2.093, 6.323, 6.255], [4.251, 1.66, 6.126], [3.992, 9.076, 9.516], [1.174, 2.318, 10.299], [7.357, 1.22, 12.217], [6.706, 8.83, 6.585], [8.045, 3.649, 6.28], [5.755, 0.966, 12.182], [3.136, 2.121, 15.045], [3.29, 5.213, 6.243], [8.803, 7.831, 14.45], [0.742, 5.797, 11.478], [4.778, 6.614, 9.461], [6.614, 8.685, 12.065], [5.41, 4.004, 9.44], [6.475, 7.466, 13.093], [0.564, 7.856, 13.151], [1.117, 7.121, 7.294], [8.364, 3.903, 11.009], [1.428, 1.684, 5.699], [7.371, 4.934, 5.452], [9.78, 4.975, 8.546], [6.784, 4.336, 13.68], [6.162, 5.963, 5.941], [6.855, 2.518, 6.304], [9.676, 9.382, 6.847], [8.59, 4.231, 7.72], [10.389, 1.69, 6.268], [5.323, 8.137, 9.388], [3.717, 4.89, 7.773], [0.492, 8.458, 6.602], [7.321, 7.193, 14.463], [9.621, 3.347, 11.87], [6.012, 2.523, 9.641], [10.397, 7.741, 14.615], [3.577, 9.063, 26.576], [1.797, 6.735, 22.433], [0.001, 8.018, 22.753], [3.579, 6.589, 19.228], [1.828, 2.662, 26.146], [1.829, 7.911, 26.143], [1.384, 9.401, 17.26], [7.08, 6.622, 26.512], [10.474, 2.677, 22.078], [3.578, 5.247, 25.045], [5.329, 7.91, 26.144], [5.271, 0.545, 20.89], [3.6, 7.965, 22.688], [7.074, 5.549, 22.942], [5.27, 3.638, 21.762], [0.082, 10.498, 25.045], [8.841, 10.488, 20.979], [0.1, 5.531, 22.968], [0.076, 3.813, 26.569], [5.327, 9.378, 24.756], [2.083, 2.34, 17.126], [5.324, 1.71, 22.499], [5.452, 7.05, 22.395], [0.156, 9.327, 21.235], [0.167, 3.742, 20.121], [7.018, 0.333, 22.865], [0.079, 6.623, 26.512], [3.58, 1.373, 26.518], [1.829, 4.127, 24.754], [9.302, 0.624, 18.599], [3.458, 9.45, 21.264], [8.831, 9.382, 24.752], [1.831, 1.4, 24.564], [8.832, 6.652, 24.558], [8.828, 2.66, 26.139], [0.079, 9.065, 26.57], [8.89, 1.472, 22.431], [7.076, 3.811, 26.565], [5.325, 1.398, 24.558], [7.08, 1.372, 26.509], [8.955, 6.651, 22.445], [1.727, 1.572, 22.433], [5.328, 6.65, 24.56], [0.061, 0.222, 22.933], [5.327, 2.661, 26.139], [8.828, 4.13, 24.751], [8.834, 1.402, 24.556], [0.078, 5.246, 25.044], [1.831, 6.649, 24.56], [7.079, 10.495, 25.043], [1.126, 3.259, 18.567], [3.579, 3.814, 26.571], [7.455, 10.074, 18.906], [7.078, 5.247, 25.044], [3.579, 10.496, 25.049], [0.568, 0.817, 17.498], [9.344, 2.277, 19.657], [3.624, 5.464, 22.69], [1.803, 8.132, 20.968], [3.585, 0.261, 22.887], [1.831, 9.375, 24.752], [8.83, 7.913, 26.14], [3.417, 2.756, 22.738], [3.578, 6.622, 26.516], [0.079, 1.372, 26.515], [5.326, 4.128, 24.749], [1.775, 5.184, 21.009], [7.079, 9.063, 26.569], [2.099, 2.762, 20.767], [10.412, 9.437, 19.032], [7.376, 2.8, 22.176], [5.949, 5.887, 20.787], [7.275, 4.45, 12.111], [3.092, 8.1, 16.779], [0.182, 6.304, 15.32], [3.56, 9.639, 14.198], [8.416, 0.334, 16.634], [7.034, 9.26, 17.022], [1.448, 3.786, 13.592], [6.758, 3.721, 19.494], [7.311, 8.069, 22.219], [5.475, 3.436, 18.005], [3.213, 9.42, 19.099], [2.063, 4.102, 16.277], [9.93, 2.943, 15.897], [3.996, 7.968, 18.305], [3.08, 3.7, 11.656], [9.371, 0.693, 13.694], [7.282, 2.945, 14.35], [6.88, 9.699, 20.922], [5.78, 8.156, 18.149], [2.846, 0.246, 16.551], [6.692, 2.553, 17.117], [8.592, 7.775, 17.634], [0.955, 7.437, 18.014], [4.115, 4.097, 19.681], [5.28, 4.889, 17.143], [4.86, 1.501, 13.471], [0.516, 4.429, 15.199], [5.24, 8.48, 20.861], [9.029, 5.044, 10.0], [3.6, 3.313, 13.477], [8.558, 1.748, 15.169], [0.436, 8.888, 15.641], [9.441, 7.575, 20.521], [4.088, 0.422, 15.159], [9.856, 7.194, 18.731], [1.722, 0.155, 21.025], [5.169, 4.43, 13.791], [6.967, 4.42, 21.135], [8.74, 4.944, 21.103], [9.872, 5.422, 18.891], [3.336, 4.074, 21.253], [1.06, 3.842, 11.585]]}, "structure_after_r2SCAN": {"cell_angstrom": [10.5, 10.5, 32.0], "elements": "O O O O O O O O O Si O O Si Si O Si Si Si O O O O O O O Si O O O O O Si O O O O O O O O O O Si Si Si O Si O O O Si O O O Si Si O O Si Si Si O Si O Si Si O O Si O Si Si O Hf O O Hf Hf Hf O O Hf Hf O O O O Hf O O O O Hf Hf Hf Hf Hf O O O O Hf Hf O O O Hf O Hf O O O Hf Hf O O Hf O O Hf O Hf O O O Hf Hf O O O O O O Hf O O O O O O O O O O O O O O O Sn O O O W O O O W O O O Sn O O O O O O O O Sn O O Sn Sn O O W W O O W O O W Sn", "tags": "011011101101010001010010001001110010000111001101111111010001000001001111211122121221111211221111112221122222122211212222221212211111221222121111111111111111111111111111111111111111111111", "positions_angstrom": [[2.528, 2.356, 7.967], [2.274, 8.046, 11.151], [9.687, 0.289, 10.853], [9.384, 2.866, 5.694], [5.357, 1.775, 10.885], [6.429, 8.236, 10.516], [6.552, 7.985, 15.557], [5.701, 1.542, 8.352], [8.152, 9.288, 12.208], [2.456, 8.658, 9.658], [9.777, 0.232, 5.964], [5.594, 0.049, 15.942], [1.121, 2.605, 8.741], [8.78, 0.272, 12.194], [4.651, 5.591, 5.424], [5.046, 5.304, 8.578], [5.757, 1.38, 6.739], [10.294, 9.661, 9.831], [10.267, 6.33, 7.779], [3.906, 2.391, 17.536], [6.161, 8.542, 8.081], [0.676, 4.146, 8.584], [7.519, 5.626, 14.508], [8.3, 8.687, 6.412], [2.06, 7.514, 8.565], [2.782, 2.344, 6.348], [5.613, 9.912, 12.25], [6.246, 7.569, 5.639], [6.214, 5.723, 7.546], [10.251, 8.204, 10.604], [1.389, 9.891, 9.498], [0.84, 7.367, 11.523], [2.756, 3.814, 5.66], [6.211, 10.37, 6.265], [7.636, 2.794, 10.05], [10.495, 1.789, 7.899], [9.468, 9.701, 8.418], [2.093, 6.323, 6.255], [4.251, 1.66, 6.126], [4.008, 9.089, 9.483], [1.194, 2.308, 10.296], [7.463, 1.247, 12.299], [6.706, 8.83, 6.585], [8.045, 3.649, 6.28], [5.859, 0.998, 12.188], [3.01, 2.102, 14.8], [3.29, 5.213, 6.243], [8.796, 7.96, 14.38], [0.883, 5.815, 11.15], [4.77, 6.61, 9.469], [6.668, 8.702, 12.008], [5.461, 4.01, 9.434], [6.514, 7.478, 13.024], [0.58, 7.601, 13.12], [1.117, 7.121, 7.294], [8.432, 3.894, 11.005], [1.428, 1.684, 5.699], [7.371, 4.934, 5.452], [9.78, 4.975, 8.546], [6.921, 4.338, 13.698], [6.162, 5.963, 5.941], [6.855, 2.518, 6.304], [9.676, 9.382, 6.847], [8.59, 4.231, 7.72], [10.389, 1.69, 6.268], [5.319, 8.13, 9.369], [3.717, 4.89, 7.773], [0.492, 8.458, 6.602], [7.35, 7.231, 14.392], [9.722, 3.403, 11.872], [6.069, 2.53, 9.621], [10.374, 7.743, 14.559], [3.593, 9.109, 26.36], [1.805, 6.796, 22.226], [0.011, 8.056, 22.557], [3.631, 6.603, 19.057], [1.844, 2.708, 25.93], [1.845, 7.957, 25.928], [1.408, 9.441, 17.132], [7.096, 6.668, 26.296], [10.481, 2.764, 21.993], [3.593, 5.293, 24.829], [5.344, 7.956, 25.928], [5.325, 0.66, 20.646], [3.614, 8.008, 22.477], [7.092, 5.6, 22.741], [5.249, 3.723, 21.61], [0.098, 10.544, 24.829], [8.849, 10.51, 20.786], [0.118, 5.569, 22.746], [0.092, 3.859, 26.353], [5.343, 9.424, 24.54], [1.995, 2.374, 16.852], [5.327, 1.764, 22.284], [5.479, 7.109, 22.192], [0.167, 9.371, 21.04], [0.167, 3.812, 19.908], [7.019, 0.365, 22.65], [0.095, 6.669, 26.296], [3.596, 1.419, 26.302], [1.845, 4.172, 24.538], [9.31, 0.658, 18.468], [3.452, 9.494, 21.053], [8.846, 9.427, 24.536], [1.846, 1.446, 24.348], [8.848, 6.698, 24.342], [8.844, 2.706, 25.923], [0.095, 9.111, 26.354], [8.91, 1.551, 22.19], [7.091, 3.857, 26.349], [5.341, 1.444, 24.342], [7.095, 1.417, 26.293], [8.972, 6.678, 22.23], [1.702, 1.626, 22.225], [5.344, 6.695, 24.344], [0.062, 0.268, 22.718], [5.342, 2.707, 25.923], [8.844, 4.176, 24.535], [8.85, 1.448, 24.34], [0.094, 5.292, 24.828], [1.847, 6.694, 24.345], [7.094, 10.541, 24.827], [1.048, 3.304, 18.328], [3.594, 3.86, 26.356], [7.465, 10.139, 18.735], [7.093, 5.293, 24.828], [3.594, 10.542, 24.834], [0.54, 0.831, 17.348], [9.369, 2.274, 19.619], [3.614, 5.507, 22.501], [1.818, 8.196, 20.782], [3.621, 0.307, 22.666], [1.847, 9.421, 24.536], [8.846, 7.959, 25.924], [3.398, 2.798, 22.516], [3.594, 6.668, 26.3], [0.095, 1.418, 26.3], [5.342, 4.174, 24.534], [1.81, 5.278, 20.775], [7.095, 9.109, 26.353], [2.029, 2.848, 20.581], [10.413, 9.477, 18.879], [7.348, 2.836, 21.998], [5.944, 5.943, 20.592], [7.351, 4.419, 12.122], [3.103, 8.09, 16.572], [-0.017, 6.35, 15.422], [3.638, 9.635, 14.068], [8.464, 0.404, 16.486], [7.03, 9.343, 16.868], [1.641, 4.196, 13.462], [6.714, 3.736, 19.34], [7.344, 8.106, 21.992], [5.399, 3.416, 17.844], [3.193, 9.427, 18.892], [2.264, 4.227, 16.166], [10.383, 2.865, 15.624], [3.998, 7.977, 18.1], [3.172, 3.595, 11.568], [9.592, 0.626, 13.565], [7.551, 3.03, 14.433], [6.89, 9.772, 20.736], [5.771, 8.261, 18.027], [2.805, 0.283, 16.369], [6.644, 2.49, 17.076], [8.602, 7.857, 17.466], [0.997, 7.486, 17.923], [4.086, 4.062, 19.491], [5.297, 4.861, 16.951], [4.964, 1.543, 13.472], [0.716, 4.618, 15.118], [5.264, 8.574, 20.708], [9.03, 5.059, 9.998], [3.681, 3.397, 13.409], [8.869, 1.746, 14.996], [0.482, 8.912, 15.51], [9.502, 7.568, 20.324], [4.092, 0.453, 15.008], [9.859, 7.206, 18.528], [1.728, 0.216, 20.816], [5.304, 4.373, 13.843], [6.948, 4.461, 20.948], [8.729, 4.972, 20.891], [9.845, 5.432, 18.653], [3.321, 4.123, 21.067], [1.156, 3.896, 11.484]]}, "run_times": ["melt and quench of 2 cells with the learned potential PET-MAD, 64 runs (186 atoms): 2,515 to 9,291 s each on 4 vCPUs (AMD EPYC, Intel Xeon).", "r²SCAN relaxation, 127 runs (186 atoms): 167 to 864 s each on 16 vCPUs (AMD EPYC, Intel Xeon).", "HSE06 single point, 4 runs (186 atoms): 613 to 890 s each on 16 vCPUs (AMD EPYC)."]}